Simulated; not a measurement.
{"formula": "Sc2Ni3Zn2", "space_group": "R-3m", "property": "orbital make-up of the electronic states", "method": {"name": "r²SCAN, with Löwdin's projections of the states", "program": "our DFT code", "known_error": "In our tests on 61 crystals, our DFT code and VASP agreed within 0.05 eV on a centre and 1 point on a share nine times in ten, but another choice of orbitals often changes a share by 10 to 60% of itself, and typically moves a centre by 0.1 eV, or by 0.3 for an early metal's d and 0.7 for a metal's p."}, "notes": ["Our DFT code projects the states on free atoms' orbitals, made orthogonal by Löwdin's method, and our own script averages over energy, so counts and shares are approximate.", "A shell's centre is the mean energy of the middle 80% of its filled states, over all its element's atoms, and its marks are the means around their 10% and 90% points. Its count includes its share of the bonds, so a formally empty shell has one too.", "In our tests against measurement (in arXiv:1505.05245 and arXiv:2007.11150), r²SCAN put the d states of Zn and Cd 1.6 to 3.2 eV too high.", "Energies are from the Fermi level, and states are counted down to −12 eV, or −17 for Sc 3d and Zn 3d. A shell may have gaps between its marks, so its centre is a mean and needn't be a level. Weight in a distant band can pull a mark far out, and the centre too.", "Densities of states are of both spins, and are converged to about 5%, except beside narrow peaks and in dips. Those at the Fermi level are averaged over about 0.1 eV, so beside a steep edge they take in its tail.", "The rest of the states lies in shells that aren't named, such as most elements' outer s, or in no orbital, as between the atoms. Most metals' empty p shells aren't projected on, so their neighbours' counts and shares take in part of that weight.", "The d shell of Sc is wide enough to take in part of the neighbours' states, so its weight in the filled states and at the Fermi level can be too high."], "values": {"filled_shells": {"Sc 3d": {"electrons_per_atom": 2.1, "centre_eV": -2.08, "lower_mark_eV": -4.4, "upper_mark_eV": -0.3}, "Ni 3d": {"electrons_per_atom": 8.9, "centre_eV": -1.89, "lower_mark_eV": -2.9, "upper_mark_eV": -1.1}, "Zn 3d": {"electrons_per_atom": 10.0, "centre_eV": -7.2, "lower_mark_eV": -7.4, "upper_mark_eV": -6.9}}, "states_at_the_fermi_level_per_eV_per_atom": 0.49, "mean_states_per_eV_per_atom_in_ranges_from_the_fermi_level": {"−1.5 to 0 eV": 1.06, "−0.3 to 0 eV": 0.64, "0 to 0.3 eV": 0.46, "0 to 1.5 eV": 0.42}, "shares_at_the_fermi_level_percent": {"Sc 3d": 32, "Ni 3d": 29, "Zn 3d": 1, "the rest": 38}, "states_at_the_fermi_level_per_eV_per_atom_of_its_element": {"Sc 3d": 0.56, "Ni 3d": 0.33, "Zn 3d": 0.009}}, "structure": {"cell": {"a": 4.329, "c": 18.981}, "sites": [["Sc", "6c", 0, 0, 0.3922], ["Ni", "3a", 0, 0, 0], ["Ni", "6c", 0, 0, 0.256], ["Zn", "6c", 0, 0, 0.1315]], "relaxed_in": "r²SCAN", "starting_structure": "a calculated one from the Alexandria database"}, "ground_state": {"method": "r²SCAN", "program": "our DFT code", "energy_above_hull_meV_per_atom": 91, "magnetic_order": "none"}, "notes_on_the_results": {"notes": ["Within 1.5 eV of the Fermi level the density of states, per eV and atom and averaged over about 0.1 eV, is highest (2.81) at −1.45 eV. It stays above half of that from −2.78 to −1.18 eV, which reaches beyond those 1.5 eV. Within 1.5 eV of the Fermi level it is lowest (0.30) at +1.20 eV."]}, "run_times": {"this_property": ["Our DFT code, r²SCAN single point with density of states (7 atoms, 10×10×10 k-mesh, 18×18×18 k-mesh for the density of states): 18 s on 16 vCPUs (AMD EPYC)."]}}